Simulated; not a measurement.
{"formula": "Mn5(HAsO4)2(AsO4)2·10H2O", "space_group": "P-1", "property": "magnetic ordering temperature, exchange couplings and magnons", "method": {"name": "r²SCAN+U (U = 1.7 eV on Mn) fit to collinear orders' energies, with a classical Monte Carlo", "program": "The DFT code and UppASD 6.0.2", "known_error": "On oxides and fluorides with a U it was mostly too low, and came within a quarter of the measured ordering temperature for 7 of 9 in our first test but only 1 of 11 in a second, where it gave 0.1 to 2 times the measured one, and it was far too high for a ferromagnetic iodide."}, "notes": ["These values belong to the calculated collinear order, which may well not be the real one, and another order would have others.", "The couplings are from the energies of collinear orders, with the relaxed crystal held. 26 runs were made, in cells of up to 114 atoms. The k-meshes have 12 to 18 points.", "The Curie–Weiss temperature is much rougher than an ordering temperature, and can have the wrong sign where couplings compete.", "A coupling's neighbours are the number of such pairs that an atom of its first site has, on average.", "With the same couplings, quantum spins S would have mean-field and Curie–Weiss temperatures (S + 1)/S times as large as these classical ones.", "With a U the couplings and magnons may still be too strong. Classical spins order too low, which can hide that in the temperature.", "An element's sites are numbered as they come in the structure.", "The remaining notes are on the crystal's structure and ground state.", "In our tests on oxides of divalent Mn or Ni, the gap in r²SCAN with a U was mostly too narrow, by up to 1.8 eV.", "r²SCAN+U can choose the wrong magnetic order, or give one to a crystal that really has none."], "caution": "Some of these results are doubtful; see the notes after them.", "values": {"curie_temperature_K": null, "mean_field_temperature_K": null, "curie_weiss_temperature_K": -27, "model_keeps_the_order": null, "magnon_bandwidth_meV": null, "mean_spins_with_what_they_induce_μB": {"Mn1": 5.0, "Mn2": 5.0, "Mn3": 5.0}, "chief_couplings": [{"pair": "Mn3–Mn3", "distance_Å": 3.09, "neighbours": 1, "spins": "opposed", "J_meV": -8.0}, {"pair": "Mn2–Mn3", "distance_Å": 3.24, "neighbours": 1, "spins": "opposed", "J_meV": -1.8}, {"pair": "Mn2–Mn3", "distance_Å": 5.49, "neighbours": 1, "spins": "opposed", "J_meV": -0.5}, {"pair": "Mn2–Mn2", "distance_Å": 3.36, "neighbours": 1, "spins": "opposed", "J_meV": -1.4}, {"pair": "Mn1–Mn3", "distance_Å": 5.38, "neighbours": 2, "spins": "half opposed", "J_meV": -1.6}]}, "structure": {"cell": {"a": 6.781, "b": 7.882, "c": 10.698, "alpha": 81.27, "beta": 81.46, "gamma": 84.21}, "sites": [["Mn", "1a", 0, 0, 0], ["Mn", "2i", 0.1086, 0.6373, 0.5687], ["Mn", "2i", 0.3999, 0.9171, 0.406], ["H", "2i", 0.1062, 0.339, 0.7679], ["H", "2i", 0.0979, 0.4659, 0.1309], ["H", "2i", 0.1272, 0.7614, 0.8522], ["H", "2i", 0.1902, 0.652, 0.979], ["H", "2i", 0.2078, 0.1897, 0.2954], ["H", "2i", 0.2621, 0.472, 0.7746], ["H", "2i", 0.2666, 0.2117, 0.0624], ["H", "2i", 0.3275, 0.4727, 0.1209], ["H", "2i", 0.3562, 0.0199, 0.0996], ["H", "2i", 0.3742, 0.1311, 0.8151], ["H", "2i", 0.4708, 0.727, 0.2156], ["As", "2i", 0.0792, 0.0388, 0.6663], ["As", "2i", 0.4016, 0.3763, 0.3627], ["O", "2i", 0.0227, 0.8291, 0.7013], ["O", "2i", 0.0948, 0.1195, 0.8019], ["O", "2i", 0.1036, 0.8475, 0.4105], ["O", "2i", 0.1248, 0.464, 0.7563], ["O", "2i", 0.167, 0.7695, 0.9351], ["O", "2i", 0.1801, 0.4428, 0.4403], ["O", "2i", 0.2221, 0.4496, 0.073], ["O", "2i", 0.271, 0.0934, 0.0443], ["O", "2i", 0.302, 0.0494, 0.572], ["O", "2i", 0.3555, 0.189, 0.3036], ["O", "2i", 0.4217, 0.6816, 0.5412], ["O", "2i", 0.4842, 0.8518, 0.2136], ["O", "2i", 0.4826, 0.5116, 0.2335]], "relaxed_in": "r²SCAN+U (U = 1.7 eV on Mn)", "starting_structure": "a measured one from the Crystallography Open Database"}, "ground_state": {"method": "r²SCAN+U", "program": "dft", "energy_above_hull_meV_per_atom": 1, "magnetic_order": "ferrimagnetic", "kind_of_order_is_decided_in_this_method": false}, "notes_on_the_results": {"notes": ["They are fitted to E = −Σ J e·e over pairs of unit vectors, so a positive J favours parallel spins. There are 16 couplings, out to 6.3 Å, which take in those of longer bonds. Of the couplings, 11 are too small to tell from none, and taken as none. The fit misses the energies by 0.37 meV per spin, where those energies span 6.7 meV per spin. With only 7 of the couplings it misses by 0.39, so the others may be standing in for something else, and the results are rough.", "All of one atom's couplings add up to: Mn1 0.00, Mn2 +3.62, Mn3 +10.3 meV. In such a sum each counts as positive where it favours this order. In the model, parallel spins lie 6.2 meV per spin above this order, with the structure held.", "Cooled in UppASD, the model ends in another collinear order, 0.65 meV per spin below this order. That gain is 19.0% of the cooled state's energy. In that state the Mn1–Mn3 pairs at 5.38 Å that are parallel in this order have a mean cosine of −1.00. The gain is under twice what the fit misses its own energies by, so it doesn't show which state is really lower.", "In a classical Monte Carlo (UppASD) the cooled state orders at 9.6 K, against 36 K in mean field. Since that state isn't the collinear order that was calculated, neither of its temperatures is given as a value. In a ferrimagnet the Curie–Weiss temperature describes only the susceptibility far above the transition, and says little about the transition itself.", "The remaining notes are on the crystal's structure and ground state.", "The magnetic order is undecided, since the lowest states are too close to rank with confidence.", "The gap depends on the order: in r²SCAN+U and on the same k-points, another state, with opposed spins and no net moment, has a gap that is 0.14 eV wider."]}, "run_times": {"this_property": ["r²SCAN+U single point, 26 runs (spin-polarised): from 15 s (57 atoms, 18 k-points) to 66 s (114 atoms, 12 k-points) on 16 vCPUs, summing to 13 min.", "UppASD, classical Heisenberg Monte Carlo temperature scan with the model's ground state (5 spins and 8 couplings per cell, supercells of some thousands of spins): 22 s on 16 vCPUs (AMD EPYC).", "Together these used 3.5 vCPU-hours."]}}